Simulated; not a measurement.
{"formula": "Ba4As2BrCl", "space_group": "P2/m", "property": "relaxed structure and formation energy", "method": {"name": "r²SCAN+rVV10", "program": "dft"}, "notes": ["A learned potential took the relaxation's first steps, and DFT finished it. No distortion of lower symmetry was looked for, except any that an order of spins or orbitals brings, so the crystal may be unstable against one.", "The hull is built from a list of measured and predicted phases of these elements, in the same method. Most of those were relaxed by a learned potential and then loosely by DFT, which in a few left the potential's cell as it was.", "A label such as Ba1 counts that element's sites, in the structure's order.", "The formation energy is relative to bcc Ba, grey As, solid Br₂ and Cl₂ molecules.", "Our list of phases has no other structure of this formula, so none was compared.", "The gap in r²SCAN+rVV10 is typically 20 to 30% too narrow, by our tests."], "structure": {"cell": {"a": 8.218, "b": 4.744, "c": 8.076, "beta": 109.82}, "sites": [["Ba", "2m", 0.2608, 0, 0.7751], ["Ba", "2n", 0.2446, 0.5, 0.2266], ["As", "1a", 0, 0, 0], ["As", "1e", 0.5, 0.5, 0], ["Br", "1f", 0, 0.5, 0.5], ["Cl", "1g", 0.5, 0, 0.5]], "relaxed_in": "r²SCAN+rVV10", "before_relaxation": {"source": "a calculated one from the Alexandria database", "space_group": "P2/m", "cell": {"a": 8.287, "b": 4.776, "c": 8.333, "beta": 109.35}, "sites": [["Ba", "2m", 0.2619, 0, 0.7792], ["Ba", "2n", 0.2438, 0.5, 0.2229], ["As", "1a", 0, 0, 0], ["As", "1e", 0.5, 0.5, 0], ["Br", "1f", 0, 0.5, 0.5], ["Cl", "1g", 0.5, 0, 0.5]]}}, "values": {"formation_energy_eV_per_atom": -1.959, "energy_above_hull_meV_per_atom": 3, "cohesive_energy_eV_per_atom": 4.19, "band_gap_eV": 1.28, "gap_is_direct": true, "least_direct_gap_eV": 1.28, "density_g_per_cm3": 4.57, "volume_Å3_per_atom": 37.03, "magnetic_order": "none", "dimensions_of_bonding": 3, "is_polar": false, "nearest_neighbours_Å": {"Ba–As": 3.22, "Ba–Cl": 3.43, "Ba–Br": 3.45}, "neighbours": {"Ba1": "3 As (2 at 3.22 and 1 at 3.25 Å), 1 Cl at 3.43 Å and 2 Br at 3.45 Å [BaAs₃ClBr₂ octahedron, angles 87 to 95°]", "Ba2": "3 As (1 at 3.22 and 2 at 3.24 Å), 2 Cl at 3.43 Å and 1 Br at 3.45 Å [BaAs₃Cl₂Br octahedron, angles 87 to 94°]", "As1": "6 Ba (4 at 3.24 and 2 at 3.25 Å)", "As2": "6 Ba at 3.22 Å", "Br": "6 Ba at 3.45 Å", "Cl": "6 Ba at 3.43 Å"}, "lowest_mixture_of_other_formulas": [{"formula": "Ba6As3Br2Cl", "space_group": "P-3m1", "share_of_atoms": 0.75, "formation_energy_eV_per_atom": -1.939, "structure_is_by_analogy": true}, {"formula": "Ba2AsCl", "space_group": "R-3m", "share_of_atoms": 0.25, "formation_energy_eV_per_atom": -2.033, "structure_is_by_analogy": true}], "energy_above_that_mixture_meV_per_atom": 3}, "notes_on_the_results": {"notes": ["Through its 3 As, 2 Br and 1 Cl, Ba1 shares edges with 12 Ba, and corners with 6 Ba (Ba–As/Cl/Br–Ba 180°). Through its 3 As, 1 Br and 2 Cl, Ba2 shares edges with 12 Ba, and corners with 6 Ba (Ba–As/Cl/Br–Ba 180°).", "No moments survive from a start with parallel spins.", "The band gap is direct, at Γ. The conduction bands are as low at the zone-boundary point k = (0.5, 0.5, −0.5), to within 0.01 eV. Here k is in the reciprocal axes of the conventional cell."], "on_the_method": {"known_error": "On compounds with a large volume per atom in our tests, it missed measured formation enthalpies by 0.06 eV per atom and volumes by 1.7% on average. Its competing phases and elements may have used any of our builds. Put on one zero, their energies agreed within 0.13 meV per atom in nine of ten, but about one magnetic run in fifty ended in another state."}}, "run_times": {"relaxation_and_ground_state": ["The learned potential PET-MAD, first guess at the structure, which DFT may not use (8 atoms): 11 s on 4 vCPUs (AMD EPYC).", "r²SCAN+rVV10 single point (8 atoms, 32 k-points, spin-polarised): 17 s on 4 vCPUs (Intel Xeon).", "r²SCAN+rVV10 relaxation (8 atoms, 32 k-points, 5 steps): 20 s on 4 vCPUs (Intel Xeon).", "r²SCAN+rVV10 relaxation (8 atoms, 140 k-points, 4 steps): 23 s on 16 vCPUs (Intel Xeon).", "r²SCAN+rVV10 single point with band energies (8 atoms, 32 k-points, bands at 96 k-points): 17 s on 16 vCPUs (Intel Xeon).", "r²SCAN+rVV10 single point with band energies, 2 runs (8 atoms, 32 k-points): 18 s (bands at 26 k-points) and 18 s (bands at 30 k-points) on 4 vCPUs (Intel Xeon).", "Together these used 16 vCPU-minutes."]}}